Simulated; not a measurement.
{"title": "A matched pair for the selective deposition of Mo: Mo(NtBu)₂(NMe₂)₂, with no inhibitor, on Ru(0001) and on SiO₂", "precursor": "Mo(NtBu)₂(NMe₂)₂ [bis(tert-butylimido)bis(dimethylamido)molybdenum]", "co-reactant": "H₂ [hydrogen]", "series": ["Selective deposition: Mo(NtBu)₂(NMe₂)₂ [bis(tert-butylimido)bis(dimethylamido)molybdenum], with no inhibitor, on two surfaces. The first is each member in turn, and the second is amorphous SiO₂ with 4.1 OH per nm²", "Selective deposition: each precursor, with no inhibitor, on two surfaces. The first is bare Ru(0001), and the second is amorphous SiO₂ with 4.1 OH per nm²"], "method": "Plane-wave PAW DFT, on periodic slabs. Learned potentials quenched any glass and proposed the poses and paths, and r²SCAN+rVV10 refined the lowest, so it gives the structures, bond lengths and charges. The other functionals' energies are single points on those structures, with hybrids only where the slab has a gap. A lower pose or path may exist, and only a few sorts of first reaction were searched.", "known_errors": "Such calculations failed our test of whether they predict a measured selectivity. A kinetic rule, which we fixed beforehand, turned their energies into a call of growth on one surface, on the other, or with no selectivity. It was right for 22 of 50 published cases (44%), where always saying “no selectivity” is right for 25. Of the 25 selective cases it got 6 and had 3 backwards, and it called 9 of the other 25 selective. Where all the functionals agreed it was right for 19 of 38. On 24 further cases it got 11, as does that same guess. This tests the slabs, the energies and that rule together, and says nothing of any one energy's accuracy. The simpler comparisons of rates that are given here weren't tested themselves, and neither they nor the methods' agreement should be read as a forecast of whether or where a film grows. Each surface is one small, ideal patch, which is taken to stay as it is. A rate is that of the most reactive site that was found, however scarce, so a face with few such sites can seem as reactive as one with many. Steps, grain boundaries, dirt, later reactions, the precursor's decomposition in the gas and the growth of nuclei are left out, so a ratio of first steps' rates isn't a film's selectivity. This method's transition states missed our check against measurements: r²SCAN+rVV10 put 18 of 19, mostly of small molecules on silicon and metals, lower against the gas than experiments do, and was off by 0.38 eV on average (76% of their mean size, or 3.7 decades in a rate at 250 °C), and rev-vdW-DF2 by 0.30 eV (59%). A second check judged r²SCAN+rVV10's mean errors by pass marks that we fixed beforehand. Its measurements are mostly of small molecules, and its desorptions mostly of weakly bound ones, near 200 K. The 55 free-energy barriers to desorption from metals were 22% off, mostly too high, which passes, but is no better than guessing one value for all (rev-vdW-DF2 was 30% off, mostly too low, and misses). Without Au and Ag r²SCAN+rVV10's error is 32%, which would miss. The 31 on bare oxides and graphite were 18% off, which passes (rev-vdW-DF2 was 29% off, and misses). The 20 prefactors of desorption were 1.5 decades off, mostly too high, which only just passes, but is no better than guessing one value for all. The 16 free-energy barriers to a first reaction on metals were 26% off, mostly too low, which misses (rev-vdW-DF2 was 26% off, mostly too low, and misses). The 14 free-energy barriers to a layer's decomposition on metals were 51% off, mostly too high, which misses, and is no better than guessing one value for all (rev-vdW-DF2 was 50% off, and misses). The worst was four times too high, in a perfect layer that left its fragments no free site, and 3 more layers gave no value. The 10 chances that a precursor reacts at a collision were 4.2 decades off, too high in 8, which misses, and is no better than guessing one value for all (rev-vdW-DF2 was 4.0 decades off, too high in 8, and misses). About half of those references are our estimates from the dose that saturates a face, whereas the calculation is for its best site. The 12 chances that H₂ or CH₄ reacts at a collision with a metal were 1.6 decades off, too high in 12, which passes (rev-vdW-DF2 was 1.0 decades off, too high in 10, and passes). The 43 full layers' densities were 27% off, which misses. On metals the outcome was right for 42 of 43 molecules that react on heating, and 18 of 27 that leave whole, which misses. Another 5 of its slowest cases hadn't ended. No rate was checked for a precursor of Mo, Ru or Hf, on a native oxide, or for any precursor on a layer. The SiO₂ slab isn't in its lowest form. The values here count from the slab as it was prepared, unless they say otherwise.", "definitions": "Energies are electronic ones, in eV, with no zero-point term. A binding energy, a top and a reaction energy count from the surface and the molecule apart, and are negative where they lie lower. A reaction's top is its highest saddle, or what stands in for one, and its products may lie higher still. Its barrier is that top above the whole molecule's bound state, as it's given. No barrier was searched between that state and the gas or a path's start, so the desorption barrier is taken as the binding's size. A reaction's values are those of the site where its path was followed, and its product may lie lower at another. A table of the fastest reaction's rates takes each method's own fastest at each temperature. A star marks what is bound to the surface, and ·H a molecule or ligand that has taken up a hydrogen.", "rates": {"about": "Rates are by transition-state theory, from each named method's energies on r²SCAN+rVV10's structures, with a value for each temperature. The spread is the range of the methods' logarithms. rev-vdW-DF2 and optB88-vdW are close kin, so their agreement shows little. Gases are ideal, with their translation, rigid rotation, symmetry number and spin. Calculated vibrations are r²SCAN+rVV10's harmonic ones, of the whole molecule and of the surface's light atoms that it engages. A small imaginary one counts as real, and any under 50 cm⁻¹ is raised to that. Estimated vibrations come from a rule of ours, which turns a gas's rigid motions into soft vibrations and is fitted to calculated ones, so their prefactors are only typical ones. On 919 calculated states, most of them outside that fit, it misses the free energy's thermal part by 12% on average (about 13-fold in a rate at 280 °C), and by far more with bulky ligands, so it's shifted to match a like calculated state where there is one. Where H₂ meets a precursor's fragment, the estimate for a top or an added product is instead the median of the like calculated ones, which misses those by 7% on average. Every site is taken to cover 0.2 nm², to match the calculated one, to ignore its neighbours and to trap each molecule that strikes it while it's empty. Desorption follows from that by detailed balance. “At once” marks a constant over kT/h, about 10¹³ s⁻¹, where this theory fails and no spread is given. A reaction's rate is how fast an unreacted site is converted for good, if that were its only reaction. A product can fall back until its by-product leaves, or until a further step uses it up, which is assumed to take a second. Only the time that a site spends unreacted is counted, so a rate can exceed that step's. A reaction with no barrier, whose product lies below the bound molecule, is taken straight from the gas, with no wait as that molecule, so its rate is an upper limit. An H atom that splits off an arriving molecule on a metal is assumed not to return. The rate includes the wait for a molecule, so it can't exceed the collisions, and methods that all reach that limit may still differ on the barrier. Tunnelling, other conformers and a weakly bound molecule's free gliding are left out, so the spread isn't the whole error. These are single steps on an ideal face, and not rates of growth.", "celsius": [150, 250, 350], "pressures_Pa": {"precursor": 10, "co-reactant": 100}}, "surfaces": {"Ru(0001)": {"is": "bare Ru(0001)", "work_function_eV": {"r²SCAN+rVV10": 5.14}}, "SiO₂": {"is": "amorphous SiO₂ with 4.1 OH per nm²", "note": "This is one patch of 1.5 nm² of one glass, whose sites differ from each other and from other patches'. It has strained small rings, and hollows about 5 Å deep.", "slab's_band_edges_from_the_vacuum_eV": {"r²SCAN+rVV10": {"highest_filled": -8.15, "lowest_empty": -1.93}, "HSE06-D3(BJ)": {"highest_filled": -9.09, "lowest_empty": -1.75}}}}, "precursor_on_the_clean_surfaces": {"Ru(0001)": {"cell": "1.57 nm², 100 atoms before the gas, 3×3 k-points and 510 eV", "whole_molecule": {"held_by": "3 bonds between its N and the face's Ru and 3 bonds between its Mo and the face's Ru", "shortest_distances_Å": {"its N to the face's Ru": 2.13, "its Mo to the face's Ru": 2.86}, "its_most_stretched_bond": "Mo–N, by 6%", "bader_charge_of_the_bound_molecule_e": -0.2, "binding_energy_eV": {"r²SCAN+rVV10": -4.2, "rev-vdW-DF2": -3.38, "optB88-vdW": -3.35, "spread": "0.85 eV (20%)"}, "vibrations": "calculated"}, "fastest_reaction_by_r²SCAN+rVV10_at_250_C": {"equation": "Mo(NtBu)₂(NMe₂)₂ → C₁₂H₂₉MoN₄* + H*, by C–H scission", "doubts": ["Some of these results are doubtful; see the notes after them."], "sort": "scission of one of its C–H bonds", "lengths_at_its_top_Å": {"C–H, parting": 1.53}, "bader_charge_of_the_gas's_atoms_at_its_end_e": -0.74, "top_eV": {"r²SCAN+rVV10": -3.76, "rev-vdW-DF2": -2.98, "optB88-vdW": -2.87, "spread": "0.89 eV (24%)"}, "reaction_energy_eV": {"r²SCAN+rVV10": -4.77, "rev-vdW-DF2": -3.92, "optB88-vdW": -3.76, "spread": "1.01 eV (21%)"}, "vibrations": "calculated and estimated", "log10_prefactor_per_second_at_250_C": 14.0, "notes_on_the_results": {"doubts": ["Its reaction energy is that of a lower form of the product, to which no way was calculated."]}}, "log10_rate_of_the_fastest_reaction_per_site_per_second": {"r²SCAN+rVV10": [4.2, 4.1, 4.1], "rev-vdW-DF2": [4.2, 4.1, 4.1], "optB88-vdW": [4.2, 4.1, 4.1], "spread": [0.0, 0.0, 0.0]}, "other_reactions": [{"equation": "Mo(NtBu)₂(NMe₂)₂ → Mo(NtBu)₂(NMe₂)* + NMe₂*", "doubts": ["Some of these results are doubtful; see the notes after them."], "r²SCAN+rVV10": {"top_eV": -4.18, "reaction_energy_eV": -4.79}, "notes_on_the_results": {"doubts": ["One of its bonds parts where no saddle was located, so its saddle is that of another stage.", "Its saddle is very loose, or another motion's."]}}, {"equation": "Mo(NtBu)₂(NMe₂)₂ → Mo(NtBu)(NMe₂)₂* + NtBu*", "r²SCAN+rVV10": {"top_eV": -3.76, "reaction_energy_eV": -5.53}}]}, "SiO₂": {"cell": "1.45 nm², 101 atoms before the gas, 1×1 k-points and 540 eV", "whole_molecule": {"held_by": "2 hydrogen bonds between its N and the face's H", "shortest_distances_Å": {"its N to the face's H": 1.77}, "bader_charge_of_the_bound_molecule_e": 0.15, "binding_energy_eV": {"r²SCAN+rVV10": -1.36, "rev-vdW-DF2": -1.24, "optB88-vdW": -1.6, "HSE06-D3(BJ)": -1.43, "ωB97M-V": -1.3, "spread": "0.36 eV (26%)"}, "vibrations": "calculated", "desorption": {"log10_prefactor_per_second_at_250_C": 21.2, "log10_rate_constant_per_second": {"r²SCAN+rVV10": [6.0, 8.9, 10.9], "rev-vdW-DF2": [7.5, 10.1, 11.9], "optB88-vdW": [3.1, 6.6, 8.9], "HSE06-D3(BJ)": [5.2, 8.3, 10.3], "ωB97M-V": [6.7, 9.5, 11.4], "spread": [4.4, 3.5, 3.0]}}}, "fastest_reaction_by_r²SCAN+rVV10_at_250_C": {"equation": "O–H* + Mo(NtBu)₂(NMe₂)₂ → O–Mo(NtBu)₂(NMe₂)* + HNMe₂", "doubts": ["Some of these results are doubtful; see the notes after them."], "sort": "exchange of its NMe₂ with the face's O–H", "reaction_energy_with_the_by_product_in_the_gas_eV": {"r²SCAN+rVV10": -1.48, "rev-vdW-DF2": -1.34, "optB88-vdW": -1.65, "HSE06-D3(BJ)": -1.62, "ωB97M-V": -1.53, "spread": "0.31 eV (21%)"}, "desorption_barrier_of_the_by_product_eV": {"r²SCAN+rVV10": 0.76, "rev-vdW-DF2": 0.64, "optB88-vdW": 0.73, "HSE06-D3(BJ)": 0.6, "ωB97M-V": 0.75, "spread": "0.16 eV (21%)"}, "vibrations": "calculated", "notes_on_the_results": {"doubts": ["No barrier was found on the path to its product, so its rate is an upper limit."]}}, "log10_rate_of_the_fastest_reaction_per_site_per_second": {"r²SCAN+rVV10": [4.2, 4.1, 4.1], "rev-vdW-DF2": [4.2, 4.1, 4.1], "optB88-vdW": [4.2, 4.1, 4.1], "HSE06-D3(BJ)": [4.2, 4.1, 4.1], "ωB97M-V": [4.2, 4.1, 4.1], "spread": [0.0, 0.0, 0.0]}, "other_reactions": [{"equation": "O–H* + Mo(NtBu)₂(NMe₂)₂ → O–Mo(NtBu)(NHtBu)(NMe₂)₂*", "doubts": ["Some of these results are doubtful; see the notes after them."], "r²SCAN+rVV10": {"top_eV": -1.3, "reaction_energy_eV": -1.75}, "notes_on_the_results": {"doubts": ["At 250 °C its product mostly falls back.", "Another proposed path, which might be lower, came to nothing in DFT."]}}]}}, "co_reactant_on_the_clean_surface": {"Ru(0001)": {"cell": "1.01 nm², 64 atoms before the gas, 3×3 k-points and 510 eV", "doubts": ["Some of these results are doubtful; see the notes after them."], "whole_molecule": {"held_by": "2 bonds between its H and the face's Ru", "shortest_distances_Å": {"its H to the face's Ru": 1.7}, "its_most_stretched_bond": "H–H, by 28%", "bader_charge_of_the_bound_molecule_e": -0.07, "binding_energy_eV": {"r²SCAN+rVV10": -0.68, "rev-vdW-DF2": -0.51, "optB88-vdW": -0.43, "spread": "0.25 eV (37%)"}, "vibrations": "calculated", "desorption": {"log10_prefactor_per_second_at_250_C": 14.7, "log10_rate_constant_per_second": {"r²SCAN+rVV10": [7.1, 8.5, 9.5], "rev-vdW-DF2": [9.1, 10.2, 10.9], "optB88-vdW": [10.1, 11.0, 11.6], "spread": [3.0, 2.5, 2.1]}}}, "fastest_reaction_by_r²SCAN+rVV10_at_250_C": {"equation": "H₂ → H* + H*", "doubts": ["Some of these results are doubtful; see the notes after them."], "sort": "scission of its H–H bond", "lengths_at_its_top_Å": {"H–H, parting": 1.17}, "bader_charge_of_the_gas's_atoms_at_its_end_e": -0.56, "barrier_eV": {"r²SCAN+rVV10": 0.02, "rev-vdW-DF2": 0.03, "optB88-vdW": 0.04, "spread": "0.02 eV"}, "top_eV": {"r²SCAN+rVV10": -0.66, "rev-vdW-DF2": -0.48, "optB88-vdW": -0.38, "spread": "0.28 eV (42%)"}, "reaction_energy_eV": {"r²SCAN+rVV10": -1.38, "rev-vdW-DF2": -1.17, "optB88-vdW": -1.04, "spread": "0.34 eV (25%)"}, "vibrations": "calculated", "notes_on_the_results": {"doubts": ["By r²SCAN+rVV10 at 250 °C its H could return within a second, so its rate holds only if that H is carried off."]}}, "log10_rate_of_the_fastest_reaction_per_site_per_second": {"r²SCAN+rVV10": [6.3, 6.2, 6.2], "rev-vdW-DF2": [6.3, 6.2, 6.2], "optB88-vdW": [6.3, 6.2, 6.2], "spread": [0.0, 0.0, 0.0]}, "notes_on_the_results": {"doubts": ["The bound molecule has a bond far longer than in the gas (H–H, by 28%), so it's only loosely called whole."]}}}, "co_reactant_on_what_the_precursor_leaves_at_250_C": {"SiO₂": {"the_fragment": "It's the product of O–H* + Mo(NtBu)₂(NMe₂)₂ → O–Mo(NtBu)₂(NMe₂)* + HNMe₂. The fragment is taken as given. By r²SCAN+rVV10 at 250 °C and 10 Pa it forms at 10^4.1 s⁻¹ for each site. An atom that is called the face's may be the fragment's.", "cell": "1.45 nm², 138 atoms before the gas, 1×1 k-points and 540 eV", "whole_molecule": {"held_by": "no bond or hydrogen bond, going by distances", "shortest_distances_Å": {"its H to the face's Si": 3.31}, "bader_charge_of_the_bound_molecule_e": 0.0, "binding_energy_eV": {"r²SCAN+rVV10": -0.06, "rev-vdW-DF2": -0.07, "optB88-vdW": -0.1, "HSE06-D3(BJ)": -0.09, "ωB97M-V": -0.08, "spread": "0.04 eV"}, "vibrations": "calculated", "desorption": {"log10_prefactor_per_second_at_250_C": 12.5, "log10_rate_constant_per_second": {"r²SCAN+rVV10": [12.9, 12.8, 12.8], "rev-vdW-DF2": [12.8, 12.7, 12.7], "optB88-vdW": [12.4, 12.4, 12.4], "HSE06-D3(BJ)": [12.5, 12.5, 12.5], "ωB97M-V": [12.6, 12.6, 12.6], "spread": [0.5, 0.4, 0.4]}}}, "fastest_reaction_by_r²SCAN+rVV10_at_250_C": {"equation": "Mo(NtBu)₂(NMe₂)* + H₂ → MoH(NtBu)₂* + HNMe₂", "sort": "transfer of its hydrogen to the fragment's NMe₂", "lengths_at_its_top_Å": {"H–H, parting": 0.97, "H–N, forming": 1.46, "Mo–H, forming": 1.89}, "barrier_eV": {"r²SCAN+rVV10": 1.22, "rev-vdW-DF2": 1.27, "optB88-vdW": 1.3, "HSE06-D3(BJ)": 1.25, "ωB97M-V": 1.34, "spread": "0.12 eV (10%)"}, "top_eV": {"r²SCAN+rVV10": 1.17, "rev-vdW-DF2": 1.2, "optB88-vdW": 1.2, "HSE06-D3(BJ)": 1.16, "ωB97M-V": 1.26, "spread": "0.10 eV (9%)"}, "reaction_energy_with_the_by_product_in_the_gas_eV": {"r²SCAN+rVV10": 0.88, "rev-vdW-DF2": 0.88, "optB88-vdW": 0.93, "HSE06-D3(BJ)": 0.7, "ωB97M-V": 0.62, "spread": "0.31 eV (35%)"}, "desorption_barrier_of_the_by_product_eV": {"r²SCAN+rVV10": 1.06, "rev-vdW-DF2": 0.93, "optB88-vdW": 1.07, "HSE06-D3(BJ)": 0.96, "ωB97M-V": 1.06, "spread": "0.14 eV (13%)"}, "vibrations": "calculated", "log10_prefactor_per_second_at_250_C": 10.2}, "log10_rate_of_the_fastest_reaction_per_site_per_second": {"r²SCAN+rVV10": [-10.7, -8.0, -6.1], "rev-vdW-DF2": [-11.1, -8.3, -6.4], "optB88-vdW": [-11.1, -8.3, -6.4], "HSE06-D3(BJ)": [-10.7, -7.9, -6.0], "ωB97M-V": [-11.9, -8.9, -6.9], "spread": [1.2, 1.0, 0.9]}, "other_reactions": [{"equation": "Mo(NtBu)₂(NMe₂)* + H₂ → MoH(NtBu)(NHtBu)(NMe₂)*", "doubts": ["Some of these results are doubtful; see the notes after them."], "r²SCAN+rVV10": {"top_eV": 1.37, "reaction_energy_eV": 0.03}, "notes_on_the_results": {"doubts": ["At 250 °C its product mostly falls back.", "Its reaction energy is that of a lower form of the product, to which no way was calculated."]}}]}}, "comparison": {"about": "These are calculated steps on ideal slabs, and no forecast of whether or where a film grows, even where the methods agree. A rule that we built on such steps called 22 of 50 published cases of selective deposition rightly (44%), where always saying “no selectivity” gets 25. What follows comes from the same states as the rates above. The precursor's uptake is how often an empty site gains it for at least a second. Where the bound molecule stays that long, every collision is assumed to count, less any that a calculated saddle before that state turns back. Otherwise it's the collisions times the chance of its likeliest reaction that leaves its central atom there. It has a range where a product can fall back or carry that atom off, or where the whole molecule, if it ignored its neighbours, would fill most sites but leaves within a second, as the further step that uses that state up takes a second or no time. Where r²SCAN+rVV10 has a by-product leave within that second, its calculated exit is the further step, and gives no range.", "log10_of_the_precursor's_uptake_on_Ru(0001)_over_that_on_SiO₂": {"r²SCAN+rVV10": [0.0, 0.0, 0.0], "rev-vdW-DF2": [0.0, 0.0, 0.0], "optB88-vdW": [0.0, 0.0, 0.0], "spread": [0.0, 0.0, 0.0]}, "at_250_C": "By r²SCAN+rVV10, on Ru(0001) the precursor binds by 4.2 eV and stays, and is assumed to be taken up at every collision, which is an upper limit, as any barrier on its way in is left out. On SiO₂ the precursor is taken up by reacting (O–H* + Mo(NtBu)₂(NMe₂)₂ → O–Mo(NtBu)₂(NMe₂)* + HNMe₂), at about 10^4 s⁻¹. On SiO₂ DFT didn't search for a barrier on the way to that path's start, so the rate may be too high. Its calculated uptake is within tenfold on the two by all 3 methods. It's over 1 s⁻¹ on both by all 3 methods."}}